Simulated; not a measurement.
{"formula": "Ca2SnS3", "space_group": "P-3m1", "property": "electronic permittivity and Born charges", "method": {"name": "HSE06 perturbation theory, with the ions held, on the structure from r²SCAN", "program": "dft", "known_error": "In our tests of HSE06 on 19 crystals without moments, the electronic permittivity was typically 2% from the measured one, and at worst 35% too low."}, "notes": ["The indices and the reflectance, at normal incidence, hold well below the gap and above the vibrations, and the polarisability is by Clausius and Mossotti's relation. A single permittivity is a mean over directions, and the single index and the reflectance follow from the mean electronic permittivity. The principal indices are listed lowest first, and the birefringence is their spread.", "Tensors have x along a and y in the plane of a and b, and a Born tensor is that of the atom at its site's listed position, with a row for each direction of the field. An element's sites are numbered in the structure's order.", "The structure's stability wasn't tested in HSE06.", "The values leave out spin–orbit coupling.", "The remaining notes are on the crystal's structure and ground state.", "The gap in r²SCAN is typically 20 to 30% too narrow, by our tests."], "caution": "Some of these results are doubtful; see the notes after them.", "values": {"electronic_permittivity": 6.23, "refractive_index": 2.5, "principal_refractive_indices": [2.415, 2.535, 2.535], "birefringence": 0.12, "reflectance_below_the_gap": 0.183, "electronic_polarisability_Å3_per_formula_unit": 21.7, "electronic_permittivity_tensor": [[6.43, 0, 0], [0, 6.43, 0], [0, 0, 5.83]], "born_charges_e": [{"site": "Ca", "mean": 2.5, "tensor": [[2.32, 0, 0], [0, 2.32, 0], [0, 0, 2.84]]}, {"site": "Sn", "mean": 3.57, "tensor": [[4.12, 0, 0], [0, 4.12, 0], [0, 0, 2.47]]}, {"site": "S1", "mean": -2.57, "tensor": [[-2.38, 0, 0], [0, -2.38, 0], [0, 0, -2.95]]}, {"site": "S2", "mean": -3.0, "tensor": [[-3.19, 0, 0], [0, -3.19, 0], [0, 0, -2.6]]}]}, "structure": {"cell": {"a": 4.057, "c": 10.046}, "sites": [["Ca", "2d", "1/3", "2/3", 0.3372], ["Sn", "1a", 0, 0, 0], ["S", "1b", 0, 0, 0.5], ["S", "2d", "1/3", "2/3", 0.8244]], "relaxed_in": "r²SCAN", "starting_structure": "a calculated one from the Open Quantum Materials Database"}, "ground_state": {"method": "r²SCAN", "program": "dft", "energy_above_hull_meV_per_atom": 63, "magnetic_order": "none"}, "notes_on_the_results": {"notes": ["Those differ slightly, which adds to the error of any difference between the runs, and can by itself fail a check.", "The field's k-mesh was a little too coarse. So HSE06's response is corrected by two thirds of the change that r²SCAN shows from that mesh to a converged one, since HSE06's electronic permittivity changed by about that share in our tests. Uncorrected, the mean electronic permittivity is 6.11.", "The remaining notes are on the crystal's structure and ground state.", "Another structure of this formula, one from Alexandria in space group Immm, lies 9 meV per atom below the crystal."]}, "run_times": {"this_property": ["HSE06 single point (6 atoms, 36 k-points): 4 s on 16 vCPUs (AMD EPYC).", "HSE06 DFPT permittivity and Born charges with their ground state (6 atoms, 36 k-points): 2.0 min on 16 vCPUs (Intel Xeon).", "r²SCAN DFPT permittivity and Born charges with their ground state (6 atoms, 36 k-points): 27 s on 4 vCPUs (Intel Xeon).", "r²SCAN DFPT permittivity and Born charges with their ground state (6 atoms, 144 k-points, further k-points of its own for the field's response): 25 s on 4 vCPUs (Intel Xeon).", "Together these used 36 vCPU-minutes."]}}